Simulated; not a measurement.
{"formula": "ZrWMoO8", "space_group": "P3m1", "property": "piezoelectric response", "method": {"name": "r²SCAN+rVV10, from the Berry phases and stresses of strained cells, the Born charges and the vibrations at Γ, at 0 K, with the response to a field in r²SCAN", "program": "dft", "known_error": "In our tests of r²SCAN on three crystals like wurtzite, d₃₃ was 2 to 20% from the measured one, and a soft crystal's coefficients, or those whose electrons' and atoms' parts largely cancel, can be much further off."}, "notes": ["The coefficients are the independent ones of one domain, in Voigt's notation, with x along a and y in the plane of a and b. e is for a held strain, and d for a free crystal. Both change sign in the inverted crystal.", "The values leave out spin–orbit coupling.", "The remaining notes are on the crystal's structure and ground state.", "In a wide-gap oxide of Ti, V, Nb, Ta, Mo or W, the gap in r²SCAN+rVV10 is typically 0 to 15% below the measured edge of absorption, by our tests."], "caution": "Some of these results are doubtful; see the notes after them.", "structure": {"cell": {"a": 5.938, "c": 5.476}, "sites": [["Zr", "1a", 0, 0, 0], ["W", "1b", "1/3", "2/3", 0.3131], ["Mo", "1c", "2/3", "1/3", 0.689], ["O", "1b", "1/3", "2/3", 0.6272], ["O", "1c", "2/3", "1/3", 0.3783], ["O", "3d", 0.1671, 0.8329, 0.2132], ["O", "3d", 0.832, 0.168, 0.7893]], "relaxed_in": "r²SCAN+rVV10", "starting_structure": "a calculated one from the Materials Project"}, "values": {"largest_longitudinal_e_C_per_m2": null, "largest_longitudinal_d_pC_per_N": null, "largest_shear_d_pC_per_N": null, "size_of_hydrostatic_d_pC_per_N": null, "largest_longitudinal_g_mV_m_per_N": null, "largest_thickness_coupling_k2_percent": null, "largest_shear_thickness_coupling_k2_percent": null, "largest_clamped_film_e31f_C_per_m2": null, "largest_harvesting_figure_GPa": null, "e_C_per_m2": null, "d_pC_per_N": null}, "ground_state": {"method": "r²SCAN+rVV10", "program": "dft", "energy_above_hull_meV_per_atom": 58, "magnetic_order": "none"}, "notes_on_the_results": {"notes": ["No reliable coefficients were found. With the atoms free, the lowest eigenvalue of the elastic constants, which counts a shear's constant twice, is −135.6 GPa, and still −14.4 GPa with the vibrations and strains stiffened by their likely error, so in this method the structure is mechanically unstable. The lowest eigenvalue belongs to a strain in the proportions ε₅ = −0.8, ε₆ = 1, with x along a and y in the plane of a and b. What the strained cells gave in r²SCAN+rVV10 follows. Those numbers are for a cell that is held in this shape, and don't count as results. Elastic constants, with the atoms free and no field: C₁₁ = 75.6, C₁₂ = 139, C₁₃ = 27.4, C₃₃ = 8.7, C₄₄ = −11.7 and C₁₄ = 45.1 GPa. Piezoelectric stress coefficients, with x along a and y in the plane of a and b: e₁₅ = 0.10, e₂₂ = 0.13, e₃₁ = −0.01 and e₃₃ = 0.01 C/m².", "The lowest vibration at Γ, at 27 cm⁻¹, is too near zero to tell whether the crystal would distort.", "The remaining notes are on the crystal's structure and ground state.", "The crystal's relaxation moved far from the starting structure.", "Another structure of this formula, one from the Materials Project in space group R3, lies 19 meV per atom below the crystal."]}, "run_times": {"this_property": ["r²SCAN+rVV10 finite-difference Γ-point phonons with their ground state (11 atoms, 80 k-points): 33 s on 16 vCPUs (AMD EPYC).", "r²SCAN DFPT permittivity and Born charges with their ground state (11 atoms, 80 k-points, further k-points of its own for the field's response): 12 s on 16 vCPUs (AMD EPYC).", "r²SCAN+rVV10 single point with Berry-phase polarisation, 5 runs (11 atoms, 5×5×5 k-mesh): 13 to 21 s each on 4 vCPUs (Intel Xeon), summing to 95 s.", "Together these used 18 vCPU-minutes."]}}